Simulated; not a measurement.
{"formula": "Ni5P6TeO24", "space_group": "R3", "property": "electric field gradients and quadrupole couplings", "method": {"name": "r²SCAN+U (U = 2.4 eV on Ni)", "program": "our DFT code", "known_error": "In our tests on 74 crystals, none a known magnet or with a U, 83 quadrupole couplings lay typically 10% from the measured ones, but small ones can be far off, and in four salts with nearly degenerate d orbitals Fe's Mössbauer splittings were mostly 1.6 to 3 times too large."}, "notes": ["The gradients are for atoms at rest. Vzz is the tensor's principal value of largest size. A coupling is the size of eQVzz/h, for the isotope's tabulated quadrupole moment Q (Stone, IAEA, INDC(NDS)-0833, 2021). A site's number counts its element's sites in the structure's order.", "Spin–orbit coupling is left out, which can move the gradients at and beside Te. In our tests it moved some heavy elements' by next to nothing, and Bi's in Bi₂Se₃ by over half.", "The gradients are those of the magnetic state, whose order, uneven filling of the orbitals or slight distortion can give a site a gradient or an asymmetry that the structure's symmetry forbids. Where it makes a site's atoms differ, the largest is given. An NQR line leaves out the hyperfine field of that order, which would split it.", "The remaining notes are on the crystal's structure and ground state.", "In our tests on oxides of divalent Mn or Ni, the gap in r²SCAN with a U was mostly too narrow, by up to 1.8 eV.", "r²SCAN+U can choose the wrong magnetic order, or give one to a crystal that really has none."], "caution": "Some of these results are doubtful; see the notes after them.", "values": {"sites": {"Ni1": {"Vzz_1e21_V_per_m2": 0.21, "asymmetry": 0.0, "isotope": "61Ni", "quadrupole_coupling_size_MHz": 0.821, "highest_NQR_line_MHz": 0.41}, "Ni2": {"Vzz_1e21_V_per_m2": 0.65, "asymmetry": 0.0, "isotope": "61Ni", "quadrupole_coupling_size_MHz": 2.54, "highest_NQR_line_MHz": 1.27}, "Ni3": {"Vzz_1e21_V_per_m2": -0.58, "asymmetry": 0.0, "isotope": "61Ni", "quadrupole_coupling_size_MHz": 2.28, "highest_NQR_line_MHz": 1.14}, "Ni4": {"Vzz_1e21_V_per_m2": 0.071, "asymmetry": 0.0, "isotope": "61Ni", "quadrupole_coupling_size_MHz": 0.279, "highest_NQR_line_MHz": 0.14}, "Ni5": {"Vzz_1e21_V_per_m2": 0.31, "asymmetry": 0.0, "isotope": "61Ni", "quadrupole_coupling_size_MHz": 1.2, "highest_NQR_line_MHz": 0.6}, "P1": {"Vzz_1e21_V_per_m2": 6.22, "asymmetry": 0.48}, "P2": {"Vzz_1e21_V_per_m2": 6.18, "asymmetry": 0.28}, "Te": {"Vzz_1e21_V_per_m2": -0.4, "asymmetry": 0.0}, "O1": {"Vzz_1e21_V_per_m2": 8.76, "asymmetry": 0.62, "Vzz_axis": "at 17° to its shortest bond (to P)", "isotope": "17O", "quadrupole_coupling_size_MHz": 5.42, "highest_NQR_line_MHz": 1.53}, "O2": {"Vzz_1e21_V_per_m2": 9.05, "asymmetry": 0.32, "Vzz_axis": "towards a neighbouring P", "isotope": "17O", "quadrupole_coupling_size_MHz": 5.6, "highest_NQR_line_MHz": 1.65}, "O3": {"Vzz_1e21_V_per_m2": -11.0, "asymmetry": 0.52, "Vzz_axis": "at right angles to c", "isotope": "17O", "quadrupole_coupling_size_MHz": 6.79, "highest_NQR_line_MHz": 1.94}, "O4": {"Vzz_1e21_V_per_m2": -13.4, "asymmetry": 0.92, "Vzz_axis": "at right angles to c", "isotope": "17O", "quadrupole_coupling_size_MHz": 8.27, "highest_NQR_line_MHz": 2.22}, "O5": {"Vzz_1e21_V_per_m2": 16.5, "asymmetry": 0.24, "Vzz_axis": "at 23° to its shortest bond (to P)", "isotope": "17O", "quadrupole_coupling_size_MHz": 10.2, "highest_NQR_line_MHz": 3.04}, "O6": {"Vzz_1e21_V_per_m2": 9.6, "asymmetry": 0.66, "Vzz_axis": "towards a neighbouring P", "isotope": "17O", "quadrupole_coupling_size_MHz": 5.95, "highest_NQR_line_MHz": 1.66}, "O7": {"Vzz_1e21_V_per_m2": 10.8, "asymmetry": 0.35, "Vzz_axis": "at 18° to its shortest bond (to P)", "isotope": "17O", "quadrupole_coupling_size_MHz": 6.69, "highest_NQR_line_MHz": 1.96}, "O8": {"Vzz_1e21_V_per_m2": 10.1, "asymmetry": 0.61, "Vzz_axis": "towards a neighbouring P", "isotope": "17O", "quadrupole_coupling_size_MHz": 6.28, "highest_NQR_line_MHz": 1.77}}}, "structure": {"cell": {"a": 8.508, "c": 20.434}, "sites": [["Ni", "3a", 0, 0, 0], ["Ni", "3a", 0, 0, 0.1351], ["Ni", "3a", 0, 0, 0.3556], ["Ni", "3a", 0, 0, 0.496], ["Ni", "3a", 0, 0, 0.6374], ["P", "9b", 0.008, 0.7122, 0.2437], ["P", "9b", 0.0395, 0.3688, 0.4093], ["Te", "3a", 0, 0, 0.8526], ["O", "9b", 0.0086, 0.8006, 0.1804], ["O", "9b", -0.0076, 0.7973, 0.3051], ["O", "9b", -0.0024, 0.8273, 0.5711], ["O", "9b", 0.0166, 0.8404, 0.917], ["O", "9b", 0.1336, 0.4763, 0.4758], ["O", "9b", 0.1537, 0.4929, 0.0915], ["O", "9b", 0.169, 0.4569, 0.3537], ["O", "9b", 0.1756, 0.47, 0.7329]], "relaxed_in": "r²SCAN+U (U = 2.4 eV on Ni)", "starting_structure": "a calculated one from the Alexandria database"}, "ground_state": {"method": "r²SCAN+U", "program": "our DFT code", "energy_above_hull_meV_per_atom": 111, "magnetic_order": "antiferromagnetic"}, "notes_on_the_results": {"notes": ["By Löwdin's projections, O3's p orbital along the axis of Vzz holds 1.86 electrons, and the two across it 1.62 each on average; O4's p orbital along the axis of Vzz holds 1.89 electrons, and the two across it 1.60 each on average; O5's p orbital along the axis of Vzz holds 1.44 electrons, and the two across it 1.84 each on average. These counts move charge from anions to cations, so they compare only between sites with like neighbours, and to about 0.03 electron. In our tests such counts followed large changes of a gradient, but not always those of about 10%.", "The gradient at Ni1, Ni2, Ni3, Ni4 and Ni5 is less sure than the known error says. In our repeats of gradients over 0.3 × 10²¹ V/m² that passed our other checks, our DFT code's and VASP's sizes differed by over a quarter at 17 of 48 sites of Ni and 12 of 44 of Ir, against 4% of all others.", "Where the asymmetry is near 1, Vzz's sign and axis say little.", "The remaining notes are on the crystal's structure and ground state.", "The electrons with a U may settle in several states, and this is the lowest that a search found in this cell.", "The ground state's band edges weren't searched for again with spin–orbit coupling, so its gap with that may be too wide."]}, "run_times": {"this_property": ["Our DFT code, r²SCAN+U single point with electric field gradients (72 atoms, 108 k-points, spin-polarised): 4.9 min on 16 vCPUs (AMD EPYC).", "Our DFT code, r²SCAN+U single point (72 atoms, 108 k-points, spin-polarised): 6.2 min on 16 vCPUs (AMD EPYC).", "Together these used 2.9 vCPU-hours."]}}